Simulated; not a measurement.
{"formula": "Ag3F4", "space_group": "R-3m", "property": "band gap", "method": {"name": "HSE06, without phonons or spin–orbit coupling", "program": "dft", "known_error": "In our tests HSE06 and r²SCAN disagreed on which magnets are half-metals, as on Co₂MnSi and Co₂FeSi, and we have no test of one spin's gap against measurement."}, "notes": ["HSE06 exaggerates a metal's splitting of the spins, and can make a half-metal of one that really has no such gap, or no moments.", "The calculation keeps the crystal's symmetry, so it could miss a gap that needs orbitals or charges to order, or atoms to pair.", "The remaining notes are on the crystal's structure and ground state.", "Without a U, r²SCAN+rVV10 can turn an insulating oxide or halide with moments into a metal.", "r²SCAN+rVV10 can give a metal moments that are too large, or that the real one lacks, and can choose the wrong order."], "caution": "The crystal's structure or ground state is in some doubt; see the notes after the results.", "values": {"band_gap_eV": 0.0, "gap_of_one_spin_eV": 2.82, "sizes_of_the_largest_moments_within_atomic_spheres_μB": {"Ag": 0.3, "F": 0.14}}, "structure": {"cell": {"a": 3.614, "c": 26.6}, "sites": [["Ag", "3a", 0, 0, 0], ["Ag", "6c", 0, 0, 0.1045], ["F", "6c", 0, 0, 0.2025], ["F", "6c", 0, 0, 0.383]], "relaxed_in": "r²SCAN+rVV10", "starting_structure": "a calculated one from the Alexandria database"}, "ground_state": {"method": "r²SCAN+rVV10", "program": "dft", "energy_above_hull_meV_per_atom": 100, "band_gap_eV": 0.0, "magnetic_order": "ferromagnetic", "kind_of_order_is_decided_in_this_method": false}, "notes_on_the_results": {"notes": ["It is a half-metal in HSE06: the majority spin has a gap of 2.82 eV, with the Fermi level about 0.4 eV above the gap's lower edge.", "In r²SCAN+rVV10 it is a half-metal too.", "The remaining notes are on the crystal's structure and ground state.", "The crystal lies 100 meV per atom above another structure of this formula, one built by analogy with a form of ErAg₅F₈, in space group I-42d.", "The magnetic order is undecided, since the lowest states are too close to rank with confidence.", "The Ag ions lie on a symmetry axis and, by a rough count from the net moment, may have their d level partly filled. Uniform strains that split it led to no clearly lower state, but no run started from a Jahn–Teller distortion that alternates from ion to ion. So r²SCAN+rVV10 could have missed a gap that needs such a distortion, or an order of the orbitals or charges."]}, "run_times": {"this_property": ["HSE06 single point with band energies, 2 runs (7 atoms, 169 k-points, bands at 10 k-points, spin-polarised): 38 to 70 s each on 16 vCPUs (Intel Xeon).", "PBEsol+U single point, 4 runs (7 atoms, 32 k-points, spin-polarised): 4 to 9 s each on 4 vCPUs (Intel Xeon), summing to 27 s.", "PBEsol+U search for the lowest filling of the orbitals (7 atoms, 32 k-points, spin-polarised, light settings): 27 s on 4 vCPUs (Intel Xeon).", "Together these used 32 vCPU-minutes."]}}